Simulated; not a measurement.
{"formula": "Sc4CoCu2", "space_group": "Cmmm", "property": "electric field gradients and quadrupole couplings", "method": {"name": "r²SCAN", "program": "dft", "known_error": "In our tests on 74 crystals, none a known magnet or with a U, 83 quadrupole couplings lay typically 10% from the measured ones, but small ones can be far off, and in four salts with nearly degenerate d orbitals Fe's Mössbauer splittings were mostly 1.6 to 3 times too large."}, "notes": ["The gradients are for atoms at rest. Vzz is the tensor's principal value of largest size. A coupling is the size of eQVzz/h, for the isotope's tabulated quadrupole moment Q (Stone, IAEA, INDC(NDS)-0833, 2021). A site's number counts its element's sites in the structure's order.", "The gradients are those of the magnetic state, whose order, uneven filling of the orbitals or slight distortion can give a site a gradient or an asymmetry that the structure's symmetry forbids. Where it makes a site's atoms differ, the largest is given. An NQR line leaves out the hyperfine field of that order, which would split it.", "The remaining notes are on the crystal's structure and ground state.", "r²SCAN puts the magnetic metals Cr, Fe and Co too low in energy beside many of their compounds, so one that has been made can seem unstable, most of all where that element is among its competing phases.", "r²SCAN can give a metal moments that are too large, or that the real one lacks, and can choose the wrong order."], "caution": "Some of these results are doubtful; see the notes after them.", "values": {"sites": {"Sc1": {"Vzz_1e21_V_per_m2": 5.27, "asymmetry": 0.37, "isotope": "45Sc", "quadrupole_coupling_size_MHz": 28.0, "highest_NQR_line_MHz": 5.92}, "Sc2": {"Vzz_1e21_V_per_m2": 1.71, "asymmetry": 0.77, "isotope": "45Sc", "quadrupole_coupling_size_MHz": 9.08, "highest_NQR_line_MHz": 1.82}, "Co": {"Vzz_1e21_V_per_m2": 0.87, "asymmetry": 0.24, "isotope": "59Co", "quadrupole_coupling_size_MHz": 8.84, "highest_NQR_line_MHz": 1.88}, "Cu": {"Vzz_1e21_V_per_m2": 1.73, "asymmetry": 0.39, "Vzz_axis": "along a", "isotope": "63Cu", "quadrupole_coupling_size_MHz": 9.19, "highest_NQR_line_MHz": 4.71}}}, "structure": {"cell": {"a": 6.426, "b": 9.056, "c": 4.426}, "sites": [["Sc", "4e", 0.25, 0.25, 0], ["Sc", "4h", 0.2506, 0, 0.5], ["Co", "2a", 0, 0, 0], ["Cu", "4j", 0, 0.2333, 0.5]], "relaxed_in": "r²SCAN", "starting_structure": "a calculated one from the Alexandria database"}, "ground_state": {"method": "r²SCAN", "program": "dft", "energy_above_hull_meV_per_atom": 91, "magnetic_order": "antiferromagnetic"}, "notes_on_the_results": {"notes": ["By Löwdin's projections, Cu's d orbitals hold 9.66 electrons, and dxy + dx²−y² − (dxz + dyz)/2 − dz² is 0.00, with z along the axis of Vzz. These counts move charge from anions to cations, so they compare only between sites with like neighbours, and to about 0.03 electron. A positive imbalance makes Vzz more positive, but uneven p orbitals, which aren't counted, often outweigh it.", "At Sc1, Sc2 and Co, a coarser mesh of k-points may change the gradient by up to a quarter, or by 0.04 × 10²¹ V/m² where it is small."]}, "run_times": {"this_property": ["r²SCAN single point with electric field gradients, 2 runs (14 atoms, spin-polarised): 21 s (360 k-points) and 61 s (720 k-points) on 16 vCPUs.", "r²SCAN single point (14 atoms, 360 k-points, spin-polarised): 53 s on 16 vCPUs (Intel Xeon).", "Together these used 36 vCPU-minutes."]}}